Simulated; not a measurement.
{"formula": "InAl2Sb3", "space_group": "Cc", "property": "electronic permittivity and Born charges", "method": {"name": "HSE06 perturbation theory, with the ions held, on the structure from r²SCAN+rVV10", "program": "dft", "known_error": "In our tests of HSE06 on 19 crystals without moments, the electronic permittivity was typically 2% from the measured one, and at worst 35% too low."}, "notes": ["Those differ slightly, which adds to the error of any difference between the runs, and can by itself fail a check.", "The structure's stability wasn't tested in HSE06.", "The values leave out spin–orbit coupling.", "The remaining notes are on the crystal's structure and ground state.", "The gap in r²SCAN+rVV10 is typically 20 to 30% too narrow, by our tests.", "With spin–orbit coupling a gap in r²SCAN+rVV10 is usually too narrow, so it needn't be nearer the real one than the gap without."], "caution": "Some of these results are doubtful; see the notes after them.", "values": {"electronic_permittivity": null, "refractive_index": null, "principal_refractive_indices": null, "birefringence": null, "reflectance_below_the_gap": null, "electronic_polarisability_Å3_per_formula_unit": null, "electronic_permittivity_tensor": null, "born_charges_e": null}, "structure": {"cell": {"a": 7.675, "b": 13.308, "c": 7.675, "beta": 109.31}, "sites": [["In", "4a", 0, 0.0856, 0], ["Al", "4a", 0.0003, 0.253, 0.5006], ["Al", "4a", 0.0006, 0.4171, 1.0001], ["Sb", "4a", 0.1111, 0.4177, 0.3686], ["Sb", "4a", 0.1311, 0.2583, 0.8701], ["Sb", "4a", 0.1344, 0.0909, 0.3869]], "relaxed_in": "r²SCAN+rVV10", "starting_structure": "a calculated one from the Alexandria database"}, "ground_state": {"method": "r²SCAN+rVV10", "program": "dft", "energy_above_hull_meV_per_atom": 1, "magnetic_order": "none"}, "notes_on_the_results": {"notes": ["The numbers that follow are only as calculated, and are too unsure to count as results. The response to a field didn't converge with the k-points of our usual mesh, and a run on a finer one gave no result.", "Electronic permittivity ε∞, with the ions held: 10.15 along b, and from 10.02 to 10.26 in the plane of a and c, with a mean of 10.14. Well below the gap and above the vibrations, the mean gives a refractive index of 3.185, and the birefringence is 0.038.", "Born charges in e, as means over directions: In +2.22, Al1 +1.88, Al2 +1.86, Sb1 −1.98, Sb2 −1.97, Sb3 −2.01 (principal values −2.17, −2.02 and −1.84).", "Where the gap without exact exchange is narrow or closed, as it is here, HSE06's electronic permittivity can be far off."]}, "run_times": {"this_property": ["HSE06 single point (12 atoms, 3×3×3 k-mesh): 32 s on 16 vCPUs (AMD EPYC).", "HSE06 DFPT permittivity and Born charges with their ground state (12 atoms, 3×3×3 k-mesh): 13 min on 32 vCPUs (AMD EPYC).", "r²SCAN DFPT permittivity and Born charges with their ground state (12 atoms, 3×3×3 k-mesh): 71 s on 16 vCPUs (AMD EPYC).", "r²SCAN DFPT permittivity and Born charges with their ground state (12 atoms, 4×4×4 k-mesh, 6×6×6 k-mesh for the density and further k-points of its own for the field's response): 3.2 min on 16 vCPUs (AMD EPYC).", "HSE06 DFPT permittivity and Born charges with their ground state, unfinished (12 atoms, 100 k-points): 10 h on 32 vCPUs (AMD EPYC).", "Together these used 328 vCPU-hours."]}}